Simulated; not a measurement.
{"formula": "ScAlN2", "space_group": "Pmc2_1", "property": "phonon-limited carrier mobility", "of": {"carriers": "holes"}, "method": {"name": "Iterated Boltzmann equation with all phonons and electron–phonon matrix elements in PBEsol at the structure given, dipoles and quadrupoles included, on bands that our own script fitted to HSE06's, without spin–orbit coupling", "program": "ABINIT 10.8.3, and our DFT code for HSE06's bands", "known_error": "It leaves out defects, dopants and two-phonon scattering, and in our tests on ten mobilities it gave 0.7 to 3.2 times the measured value, and typically 1.7 times. Those tests didn't give the force constants the widened gap's screening."}, "notes": ["The mobility is the ordered model's. Order can split the bands' edges, and scattering by disorder is left out, so the disordered alloy's may be several times lower.", "The conductivity mass is the harmonic mean over three axes.", "The permittivities are PBEsol's, with its gap widened by 1.37 eV, as much as HSE06 widens it between PBEsol's edges. 1/ε∞ − 1/ε₀, together with the polar phonons' energy, sets how strongly those of long wavelength scatter. The polar phonons that scatter most may lie below the highest. At shorter wavelengths the scattering keeps more of PBEsol's own screening.", "Values without an axis are means over directions.", "The acoustic phonons' share is that of the resistivity's mean over directions, on the coarser mesh of wavevectors.", "The remaining notes are on the crystal's structure and ground state.", "The gap in r²SCAN is typically 20 to 30% too narrow, by our tests."], "structure": {"cell": {"a": 3.323, "b": 5.904, "c": 4.952}, "sites": [["Sc", "2a", 0, 0.1755, 0], ["Al", "2b", 0.5, 0.3403, 0.4814], ["N", "2a", 0, 0.1831, 0.5643], ["N", "2b", 0.5, 0.3594, 0.1015]], "relaxed_in": "r²SCAN", "starting_structure": "an ordered model of a disordered alloy, made by putting other elements into a structure from the Materials Project or the Crystallography Open Database and relaxing it with the learned potential PET-OMat"}, "values": {"drift_mobility_300K_cm2_per_V_s": 27, "drift_mobility_by_axis_300K_cm2_per_V_s": {"a": 21, "b": 34, "c": 25}, "weighted_mobility_300K_cm2_per_V_s": 57, "diffusion_coefficient_300K_cm2_per_s": 0.7, "momentum_relaxation_time_300K_fs": 21, "acoustic_branches_share_of_resistance_to_nearest_5_percent": 35, "conductivity_mass_300K_in_electron_masses": 1.4, "conductivity_mass_by_axis_300K_in_electron_masses": {"a": 3.9, "b": 1.7, "c": 0.75}, "density_of_states_mass_of_all_valleys_300K_in_electron_masses": 1.7, "effective_density_of_states_300K_1e19_per_cm3": 5.4, "modelled_seebeck_coefficient_at_1e18_per_cm3_300K_microvolt_per_K": 530, "modelled_highest_power_factor_300K_microwatt_per_cm_K2": 8.1, "electronic_permittivity": 5.1, "static_permittivity": 11.7, "highest_phonon_energy_meV": 107}, "ground_state": {"method": "r²SCAN", "program": "our DFT code", "energy_above_hull_meV_per_atom": 197, "magnetic_order": "none"}, "notes_on_the_results": {"notes": ["Of the holes, 90% lie in one valley at the zone-boundary point k = (0.5, 0.5, 0) in the cell's reciprocal vectors and 10% in one or more valleys near k = (0.06, 0, 0) in the cell's reciprocal vectors (91 meV further from the gap). The valleys' places and number are PBEsol's. HSE06 can misplace one valley against another by 0.1 eV, which could change the mobility severalfold.", "The long-range part of PBEsol's force constants is given the same widened gap's screening, by our own script. That is approximate, since its reach in wavevector (0.25 Å⁻¹) is our own choice. It stiffens the polar phonons further from Γ than their fields are strengthened, which can leave the mobility a little too high.", "The Seebeck coefficient and the power factor are from a model with these carriers alone, in which the conductivity is a power of the energy, fitted to the Boltzmann equation's solution. The power factor is the highest within the doping that the model covers, at about 8 × 10¹⁹ per cm³. The model leaves out scattering by dopants, screening by their carriers, and phonon drag. It also takes all the valleys as one band. Where some lie a little further from the gap, as here, that can leave the power factor too low, by as much as half. In our tests on 19 samples of seven crystals, within the doping that it covers, the model gave 0.3 to 1.4 times the measured Seebeck coefficients, and typically 0.8 times. It gave 1.2 to 6 times four measured power factors. Whether a crystal with so wide a gap can be doped that far isn't calculated. With a third as many wavevectors the power factor is 18% higher.", "With PBEsol's own bands (conductivity mass 1.3 mₑ) and electronic permittivity (5.9), the mobility would be about the same. With a third as many wavevectors for the carriers, the mobility is 15% higher, so a finer mesh would probably lower it further. That is for the mean. The coarser mesh gives 24 along a, 40 along b and 28 along c.", "A first run, on a mesh of 16×14×28 wavevectors for the carriers, wasn't converged, so the numbers here are from a second, on 24×16×42.", "The remaining notes are on the crystal's structure and ground state.", "Another structure of this formula, one from the Materials Project in space group Pna2_1, lies 20 meV per atom below the crystal."]}, "run_times": {"this_property": ["ABINIT, PBEsol search for band valleys with its ground state (8 atoms): 3.5 min on 32 vCPUs (AMD EPYC).", "ABINIT, PBEsol DFPT electron–phonon coupling with its ground state and iterative Boltzmann mobilities, 3 runs (8 atoms, 60-point q-mesh): from 3.4 h (k-meshes up to 24×16×42 near the band edge) to 3.7 h (k-meshes up to 16×14×28 near the band edge) on 60 vCPUs, summing to 11 h.", "Of the others, which are whole calculations too, this record uses only the comparison on PBEsol's own bands, and the choice of mesh."]}}